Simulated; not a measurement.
{"formula": "Cd4BeTe5", "space_group": "I-4", "property": "phonon spectrum", "method": {"name": "harmonic phonons by finite displacements in r²SCAN+rVV10", "program": "The DFT code for the forces and phonopy 4.13 for the dynamical matrices, with our own scripts for the force constants, their interpolation and the sums", "known_error": "In our tests of r²SCAN on insulators without moments, the highest optical frequency at Γ, without any longitudinal shift, was typically 1.3% from the measured one (91 crystals) and the entropy at 298 K 1.2% (62), with nine in ten within about 6 and 4%, but one soft polar mode was 30% too low. Those tests had phonopy's usual interpolation, and not this one, which hasn't been tested against measurement. It's least sure for the softest sound waves, which it can make too stiff or too soft, and so for the displacements, above all in layers, chains or molecules."}, "notes": ["The force constants are from frozen waves at 4 distinct wavevectors, on a superlattice that is at least 12 Å across.", "The LO–TO splitting is from Born charges and ε∞ found by perturbation theory with r²SCAN.", "The optical frequencies at Γ are without the shift of the longitudinal modes.", "The sums over the modes are given whether or not the crystal survives to each temperature, and leave out anharmonicity and thermal expansion.", "An instability between the calculated wavevectors could be missed, as could a weak one to a uniform strain.", "The Debye temperature is that of a Debye spectrum with the same mean frequency, and can lie far from the usual one, which rests on the sound waves.", "Wavevectors q are in the reciprocal axes of the conventional cell. After ≡ comes the shortest equivalent one.", "The values leave out spin–orbit coupling.", "The remaining notes are on the crystal's structure and ground state.", "The gap in r²SCAN+rVV10 is typically 20 to 30% too narrow, by our tests.", "With spin–orbit coupling a gap in r²SCAN+rVV10 is usually too narrow, so it needn't be nearer the real one than the gap without."], "structure": {"cell": {"a": 9.977, "c": 6.362}, "sites": [["Cd", "8g", 0.1027, 0.2914, 0.4993], ["Be", "2a", 0, 0, 0], ["Te", "2c", 0, 0.5, 0.25], ["Te", "8g", 0.0872, 0.817, 0.7801]], "relaxed_in": "r²SCAN+rVV10", "starting_structure": "a calculated one, made by putting other elements into a structure from the Materials Project or the Crystallography Open Database and relaxing it with the learned potential PET-OMat"}, "values": {"has_imaginary_modes": false, "highest_frequency_cm-1": 424, "optical_frequencies_at_gamma_cm-1": [44, 45, 46, 46, 50, 64, 64, 69, 112, 115, 115, 123, 135, 138, 138, 142, 146, 146, 148, 148, 156, 158, 158, 160, 407, 414, 414], "highest_longitudinal_frequency_at_gamma_cm-1": 423, "frequencies_at_zone_boundary_cm-1": {"q = (1/2, 0, 1/2)": [30, 31, 35, 37, 40, 45, 46, 52, 60, 66, 89, 97, 109, 118, 126, 138, 140, 142, 143, 144, 147, 149, 152, 156, 158, 159, 160, 412, 419, 423], "q = (1/2, 1/2, 0)": [31, 31, 34, 38, 38, 40, 45, 56, 61, 67, 73, 84, 118, 127, 131, 136, 137, 138, 140, 146, 149, 151, 152, 155, 156, 159, 165, 412, 416, 424], "q = (0, 0, 1) ≡ (1, 0, 0)": [35, 35, 35, 39, 39, 40, 41, 57, 57, 60, 91, 97, 104, 104, 136, 141, 141, 144, 144, 144, 150, 150, 150, 153, 158, 158, 163, 416, 420, 420]}, "dispersion_cm-1": {"(ζ, 0, 0)": {"ζ = 0": [0, 0, 0, 44, 45, 46, 46, 50, 64, 65, 69, 112, 115, 117, 123, 135, 138, 142, 142, 146, 146, 148, 156, 158, 158, 160, 162, 407, 414, 423], "ζ = 1/2*": [26, 29, 37, 40, 40, 42, 47, 50, 60, 65, 65, 101, 112, 124, 128, 134, 138, 141, 145, 146, 149, 151, 153, 155, 158, 158, 162, 412, 418, 422], "ζ = 1": [35, 35, 35, 39, 39, 40, 41, 57, 57, 60, 91, 97, 104, 104, 136, 141, 141, 144, 144, 144, 150, 150, 150, 153, 158, 158, 163, 416, 420, 420]}, "(ζ, ζ, 0)": {"ζ = 0": [0, 0, 0, 44, 45, 46, 46, 50, 64, 65, 69, 112, 115, 117, 123, 135, 138, 142, 142, 146, 146, 148, 156, 158, 158, 160, 162, 407, 414, 423], "ζ = 1/4*": [17, 23, 37, 39, 42, 43, 44, 49, 62, 64, 68, 101, 119, 124, 126, 135, 137, 139, 142, 146, 148, 150, 154, 157, 157, 159, 164, 410, 415, 423], "ζ = 1/2": [31, 31, 34, 38, 38, 40, 45, 56, 61, 67, 73, 84, 118, 127, 131, 136, 137, 138, 140, 146, 149, 151, 152, 155, 156, 159, 165, 412, 416, 424]}, "(0, 0, ζ)": {"ζ = 0": [0, 0, 0, 44, 45, 46, 46, 50, 64, 64, 70, 112, 115, 115, 124, 137, 138, 138, 142, 146, 148, 148, 156, 158, 158, 160, 163, 414, 414, 416], "ζ = 1/2*": [35, 35, 36, 39, 39, 43, 46, 55, 59, 59, 81, 103, 116, 118, 118, 139, 140, 140, 145, 147, 147, 148, 155, 156, 156, 157, 161, 416, 419, 419], "ζ = 1": [35, 35, 35, 39, 39, 40, 41, 57, 57, 60, 91, 97, 104, 104, 136, 141, 141, 144, 144, 144, 150, 150, 150, 153, 158, 158, 163, 416, 420, 420]}}, "density_of_states": {"bin_width_cm-1": 25, "percent_of_modes": [1, 23, 11, 4, 10, 23, 18, 0, 0, 0, 0, 0, 0, 0, 0, 0, 10]}, "mean_frequency_cm-1": 134, "mean_frequency_by_element_cm-1": {"Cd": 96, "Be": 405, "Te": 110}, "debye_temperature_of_the_mean_frequency_K": 257, "widest_gap_cm-1": 242, "branch_groups": [{"branches": 27, "range_cm-1": [0, 165], "kinetic_energy_percent": {"Te": 55, "Cd": 44}}, {"branches": 3, "range_cm-1": [407, 424], "kinetic_energy_percent": {"Be": 96}}], "zero_point_energy_meV_per_atom": 24.9, "vibrational_free_energy_meV_per_atom": {"50 K": 23, "100 K": 16, "200 K": -13, "298 K": -52, "600 K": -217, "1000 K": -495}, "vibrational_entropy_J_per_K_mol_atoms": {"50 K": 8.9, "100 K": 19.6, "200 K": 34.0, "298 K": 43.2, "600 K": 60.2, "1000 K": 72.8}, "isochoric_heat_capacity_J_per_K_mol_atoms": {"50 K": 11.9, "100 K": 18.6, "200 K": 22.5, "298 K": 23.7, "600 K": 24.6, "1000 K": 24.8}, "isochoric_specific_heat_at_298_K_J_per_g_K": 0.216, "mean_on_site_force_constant_N_per_m": {"Cd": 78, "Be": 89, "Te": 112}, "rms_displacement_along_one_axis_at_298_K_Å": {"Cd": 0.145, "Be": 0.124, "Te": 0.121}, "rms_displacement_along_one_axis_at_0_K_Å": {"Cd": 0.048, "Be": 0.074, "Te": 0.041}, "rms_displacement_by_axis_at_298_K_Å": {"Cd": {"c": 0.144, "perpendicular to c": 0.145}, "Be": {"c": 0.125, "perpendicular to c": 0.124}, "Te": {"c": 0.12, "perpendicular to c": 0.121}}}, "ground_state": {"method": "r²SCAN+rVV10", "program": "dft", "energy_above_hull_meV_per_atom": 11, "magnetic_order": "none"}, "notes_on_the_results": {"notes": ["For the interpolation, each force constant, apart from the dipoles' part, which is summed by Ewald's method, is shared among its pair's periodic images, with weights that fall as the seventh power of their distance, and the shares are then adjusted to meet Born and Huang's conditions of rotational invariance and zero stress. That leaves the modes at the superlattice's own wavevectors as they were calculated.", "The zone's boundary is listed only where a wave doubles the cell. The softest mode there has 51% of its kinetic energy on Cd and 49% on Te. Cd moves furthest.", "The dispersion's lines are in the reciprocal axes of the conventional cell, and run from Γ up to the wave that doubles the primitive cell. A point with * is interpolated, which is least sure for the lowest branches, and can make a real mode imaginary, or an imaginary one real. At ζ = 0 the longitudinal modes have their shift for that direction."]}, "run_times": {"this_property": ["r²SCAN+rVV10 single point, 71 runs: from 14 s (10 atoms, 128 k-points) to 48 s (20 atoms, 64 k-points) on 16 vCPUs, summing to 41 min.", "r²SCAN DFPT permittivity and Born charges with their ground state (10 atoms, 45 k-points, 6×6×6 k-mesh for the density and further k-points of its own for the field's response): 5.7 min on 4 vCPUs (Intel Xeon 6975P-C).", "phonopy, phonon spectrum and thermal properties from given force constants (10 atoms): 3 s on 4 vCPUs (Intel Xeon).", "phonopy, phonon spectrum and thermal properties from given force constants (10 atoms): 19 s on 1 vCPU (Intel Xeon).", "phonopy, phonon density of states from given force constants (10 atoms): 7 s on 1 vCPU (Intel Xeon).", "phonopy, phonon dispersion from given force constants (10 atoms): 1 s on 1 vCPU (Intel Xeon).", "Together these used 11 vCPU-hours."]}}